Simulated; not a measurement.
{"formula": "BaSi2", "space_group": "Pnma", "property": "point defect", "of": {"defect": "N on Si's site", "site": ["Si", "4c", 0.1981, 0.25, 0.4668]}, "method": {"name": "DD-RSH-CAM supercell at one k-point, with the atoms held where r²SCAN left them after a search in PBEsol, and corrected for its size", "program": "VASP 6.6.1, with our DFT code for the band gap and the permittivities, and pydefect 0.10.1 for the correction", "known_error": "Seventeen donors' levels were 0.19 eV from measured ones on average, but the six deeper than 0.1 eV were 0.4 off and the worst 1.7."}, "notes": ["Only the nearest neighbours are listed, so longer bonds may be left out."], "caution": "Some of these results are doubtful; see the notes after them.", "values": {"host_band_gap_eV": 1.29, "stable_charges": [1, 0, -1], "transition_levels": [{"charges": "+1/0", "above_valence_band_eV": null, "below_conduction_band_eV": null}, {"charges": "0/-1", "above_valence_band_eV": null, "below_conduction_band_eV": null}]}, "structure": {"cell": {"a": 9.019, "b": 6.762, "c": 11.604}, "sites": [["Ba", "4c", 0.0142, 0.25, 0.1922], ["Ba", "4c", 0.3418, 0.25, 0.9047], ["Si", "4c", 0.1981, 0.25, 0.4668], ["Si", "4c", 0.4141, 0.25, 0.5897], ["Si", "8d", 0.1948, 0.0733, 0.6446]], "relaxed_in": "r²SCAN", "starting_structure": "a measured one from the Crystallography Open Database"}, "ground_state": {"method": "r²SCAN", "program": "our DFT code", "energy_above_hull_meV_per_atom": 0, "magnetic_order": "none"}, "notes_on_the_results": {"notes": ["Charges from +1 to −1 were calculated, in a supercell of 48 atoms whose images lie 11.3 Å apart. There, at one mean-value k-point, away from Γ, VASP relaxed 14 defect structures with PBEsol, and then, with r²SCAN, the best at each charge that the defect held. A relaxation stops, often at its first step in the second functional, once it is predicted to gain under 4 meV more in the first or 8 meV in the second, and that gain is counted. One that runs out of steps may have up to 50 meV left. The size correction (after Kumagai and Oba) uses a static permittivity of 16.7 to 17.9 by axis. Of three sites it is on the one that is lowest at a charge of +1, by 0.02 and 0.14 eV in PBEsol. Its other charges were started only there, and on another site its levels may differ.", "VASP then ran DD-RSH-CAM on three of the defect's structures and on the perfect cell, with the atoms held. Those are the states that were stable in r²SCAN or might become so, and the hybrid hasn't tested any other charge. The valence-band top is the perfect cell's highest level, moved by r²SCAN's step from its k-point to the true top, and the gap of 1.3 eV is DD-RSH-CAM's by our DFT code. DD-RSH-CAM's share of exact exchange falls from 100% at short range to 10% at long range, which is the inverse of the crystal's electronic permittivity, and is half way between at 0.4 Å.", "A carrier is widely spread in the hybrid. In so small a cell its exchange with itself and the size correction then make its level too deep, so that isn't settled.", "As the Fermi level rises through the gap, the defect's charge goes from +1 to 0, then −1. (+1/0) isn't settled, and came out 1.06 eV above the valence-band top and 0.24 eV below the conduction-band bottom. (0/−1) isn't settled, and came out 1.24 eV above the valence-band top and 0.05 eV below the conduction-band bottom.", "Counting from the valence-band top, the study from r²SCAN's energies, in HSE06's gap of 1.3 eV, has (+1/−1) at 1.12 eV. That puts (+1/−1) 0.16 eV below HSE06's conduction-band bottom.", "At a charge of +1, it has 3 Si at 1.87 to 1.91 Å, where Si had 3 Si at 2.38 to 2.42 Å, and lies 1.2 Å off the site, and one Si atom has moved 1.2 Å towards the defect's site. At a charge of 0, with one unpaired electron and 54% of the atoms' spin on six Ba, one N and one Si, it has 3 Si at 1.88 to 1.91 Å, where Si had 3 Si at 2.38 to 2.42 Å, and lies 1.7 Å off the site, and one Si atom has moved 2.0 Å towards the defect's site. At a charge of −1, it has 2 Si at 1.82 to 1.85 Å, where Si had 3 Si at 2.38 to 2.42 Å (of which 1 Si is now 3.09 Å away), and lies 1.8 Å off the site.", "At a charge of 0 a carrier has a wide orbital, which in so small a cell gains up to 0.16 eV too much by exchange with itself, so it may be bound that much less.", "The remaining notes are on the crystal's structure and ground state.", "The crystal's relaxation moved far from the starting structure.", "At its size, the gap in r²SCAN is typically 20 to 40% too narrow, by our tests, and can be under half the real one."]}, "run_times": {"this_property": ["Our DFT code, r²SCAN DFPT permittivity and Born charges with their ground state (24 atoms, 36 k-points, further k-points of its own for the field's response): 77 s on 16 vCPUs (AMD EPYC).", "Our DFT code, RPA@r²SCAN dielectric matrix at one q-point with its ground state (24 atoms, 2 k-points, 2,952 empty bands, 100 eV screening cutoff): 4.4 min on 16 vCPUs (AMD EPYC).", "Our DFT code, DD-RSH-CAM single point (24 atoms, 18 k-points): 1.7 min on 32 vCPUs (AMD EPYC).", "Our DFT code, DD-RSH-CAM's screened stand-in single point with band energies (24 atoms, 18 k-points, bands at 2 k-points): 3.2 min on 32 vCPUs (AMD EPYC).", "Our DFT code, r²SCAN single point (24 atoms, 18 k-points): 18 s on 4 vCPUs (AMD EPYC).", "Our DFT code, HSE06 single point with band energies (24 atoms, 18 k-points, bands at 2 k-points): 2.4 min on 32 vCPUs (AMD EPYC).", "Our DFT code, r²SCAN single point with band energies (24 atoms, 32 k-points, bands at 4 k-points): 31 s on 4 vCPUs (AMD EPYC).", "Our DFT code, r²SCAN DFPT Γ-point phonons, permittivity and Born charges with their ground state (24 atoms, 36 k-points, further k-points of its own for the field's response): 2.4 min on 16 vCPUs (AMD EPYC).", "pydefect, finite-size charge corrections, 15 runs: 2 to 3 s each on 4 vCPUs (AMD EPYC), summing to 37 s.", "Its runs, timed or not, include those on the perfect crystal, and the semilocal search for the defect's structures."]}}